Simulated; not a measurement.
{"formula": "Li2O2", "space_group": "P6_3/mmc", "property": "phonon-limited carrier mobility", "of": {"carriers": "electrons"}, "method": {"name": "Iterated Boltzmann equation with all phonons and electron–phonon matrix elements in PBEsol at the structure given, dipoles and quadrupoles included, on bands that our own script fitted to HSE06's, without spin–orbit coupling", "program": "ABINIT 10.8.3, and our DFT code for HSE06's bands", "known_error": "It leaves out defects, dopants, polarons and two-phonon scattering, and in our tests ten mobilities of crystals without oxygen came out 0.7 to 3.2 times those measured, and those of KTaO₃'s and anatase's electrons, which lie in bands of d states, five and eight times."}, "notes": ["The conductivity mass is the harmonic mean over three axes.", "Values without an axis are means over directions.", "The acoustic phonons' share is that of the resistivity's mean over directions, on the coarser mesh of wavevectors.", "The remaining notes are on the crystal's structure and ground state.", "The gap in r²SCAN is typically 20 to 30% too narrow, by our tests."], "values": {"drift_mobility_300K_cm2_per_V_s": 26, "drift_mobility_by_axis_300K_cm2_per_V_s": {"a": 12, "c": 54}, "weighted_mobility_300K_cm2_per_V_s": 40, "diffusion_coefficient_300K_cm2_per_s": 0.67, "momentum_relaxation_time_300K_fs": 13, "acoustic_branches_share_of_resistance_to_nearest_5_percent": 5, "conductivity_mass_300K_in_electron_masses": 0.89, "conductivity_mass_by_axis_300K_in_electron_masses": {"a": 2.6, "c": 0.38}, "density_of_states_mass_of_all_valleys_300K_in_electron_masses": 1.3, "effective_density_of_states_300K_1e19_per_cm3": 3.9, "modelled_seebeck_coefficient_at_1e18_per_cm3_300K_microvolt_per_K": -470, "modelled_highest_power_factor_300K_microwatt_per_cm_K2": 3.6, "electronic_permittivity": 2.7, "static_permittivity": 8.6, "highest_phonon_energy_meV": 100}, "structure": {"cell": {"a": 3.112, "c": 7.595}, "sites": [["Li", "2a", 0, 0, 0], ["Li", "2c", "1/3", "2/3", 0.25], ["O", "4f", "1/3", "2/3", 0.6494]], "relaxed_in": "r²SCAN", "starting_structure": "a calculated one from the Materials Project"}, "ground_state": {"method": "r²SCAN", "program": "our DFT code", "energy_above_hull_meV_per_atom": 0, "magnetic_order": "none"}, "notes_on_the_results": {"notes": ["The electrons lie in one valley at Γ.", "The permittivities are PBEsol's, with its gap widened by 2.39 eV, as much as HSE06 widens it between PBEsol's edges. 1/ε∞ − 1/ε₀, together with the polar phonons' energy, sets how strongly those of long wavelength scatter. At shorter wavelengths the scattering keeps more of PBEsol's own screening.", "The Seebeck coefficient and the power factor are from a model with these carriers alone, in which the conductivity is a power of the energy, fitted to the Boltzmann equation's solution. The power factor is the highest within the doping that the model covers, at about 3 × 10¹⁹ per cm³. The model leaves out scattering by dopants, screening by their carriers, and phonon drag. In our tests on 19 samples of seven crystals, within the doping that it covers, it gave 0.3 to 1.4 times the measured Seebeck coefficients, and typically 0.8 times. It gave 1.2 to 6 times four measured power factors. Whether a crystal with so wide a gap can be doped that far isn't calculated.", "With PBEsol's own bands (conductivity mass 0.96 mₑ) and electronic permittivity (3.2), the mobility would be about the same. With a third as many wavevectors for the carriers, the mobility is 2% higher. That is for the mean. The coarser mesh gives 12 in the basal plane and 54 along c.", "Some of its O atoms are bonded to one another. A carrier can trap itself by changing such a bond's length, which this calculation leaves out, and its mobility would then be far lower."]}, "run_times": {"this_property": ["ABINIT, PBEsol search for band valleys with its ground state (8 atoms): 68 s on 32 vCPUs (AMD EPYC).", "ABINIT, PBEsol DFPT electron–phonon coupling with its ground state and iterative Boltzmann mobilities (8 atoms, 50-point q-mesh, k-meshes up to 34×34×30 near the band edge): 22 min on 60 vCPUs (AMD EPYC)."]}}